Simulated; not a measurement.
{"formula": "Na3AlH6", "space_group": "Fm-3m", "property": "dielectric response", "method": {"name": "r²SCAN perturbation theory, at 0 K", "program": "dft", "known_error": "In our tests against measurements, in r²SCAN, electronic permittivities of main-group and closed-shell compounds were typically 4% too high (65 crystals)."}, "notes": ["The indices and the reflectance, at normal incidence, hold well below the gap and above the vibrations, and the polarisability is by Clausius and Mossotti's relation.", "Tensors have x along a and y in the plane of a and b, and a Born tensor is that of the atom at its site's listed position, with a row for each direction of the field. An element's sites are numbered in the structure's order.", "The listed frequencies are harmonic, at Γ and transverse, with each degenerate set given once, and a negative one is imaginary. Stability away from Γ wasn't calculated.", "The remaining notes are on the crystal's structure and ground state.", "The gap in r²SCAN is typically 20 to 30% too narrow, by our tests."], "caution": "Some of these results are doubtful; see the notes after them.", "values": {"static_permittivity": null, "electronic_permittivity": 3.01, "ionic_permittivity": null, "refractive_index": 1.73, "principal_refractive_indices": [1.734, 1.734, 1.734], "birefringence": 0.0, "reflectance_below_the_gap": 0.072, "electronic_polarisability_Å3_per_formula_unit": 10.9, "static_permittivity_tensor": null, "electronic_permittivity_tensor": [[3.01, 0, 0], [0, 3.01, 0], [0, 0, 3.01]], "born_charges_e": [{"site": "Na1", "mean": 0.91}, {"site": "Na2", "mean": 1.14}, {"site": "Al", "mean": 1.9}, {"site": "H", "mean": -0.85, "tensor": [[-1.12, 0, 0], [0, -0.71, 0], [0, 0, -0.71]]}], "infrared_active_frequencies_cm-1": [86, 254, 710, 1522], "permittivity_that_each_adds": null, "other_optical_frequencies_cm-1": [-458, 93, 679, 914, 1372, 1733], "highest_polar_longitudinal_frequency_cm-1": 1619}, "measured": ["Measured on Na3AlH6 (P21/c): highest zone-centre phonon 1556 cm⁻¹ (Raman)."], "structure": {"cell": {"a": 7.686}, "sites": [["Na", "4a", 0, 0, 0], ["Na", "8c", 0.25, 0.25, 0.25], ["Al", "4b", 0.5, 0.5, 0.5], ["H", "24e", 0.2742, 0, 0]], "relaxed_in": "r²SCAN", "starting_structure": "a calculated one from the Materials Cloud three-dimensional crystals database, as copied in the data set Massive Atomic Diversity"}, "ground_state": {"method": "r²SCAN", "program": "dft", "energy_above_hull_meV_per_atom": 34, "magnetic_order": "none"}, "notes_on_the_results": {"notes": ["The static permittivity is too unsure to count as a result. A vibration at Γ is imaginary, at 458i cm⁻¹, so in r²SCAN the crystal would distort, unless zero-point motion or heat holds it. The ions' response holds only at a minimum. Moving the atoms along the vibration at 458i cm⁻¹ would lower the space group to I4/m, R-3 or C2/m, or further, depending on how its components are combined. As calculated, the static permittivity would be 26.8.", "The lowest optical vibration's kinetic energy is 100% H, and the highest one's 100% H.", "The structure's symmetry forbids piezoelectricity.", "The remaining notes are on the crystal's structure and ground state.", "The crystal lies 34 meV per atom above another structure of this formula, a measured one (COD 1521855) in space group P2_1/c."]}, "run_times": {"this_property": ["r²SCAN DFPT Γ-point phonons, permittivity and Born charges with their ground state (10 atoms, 5×5×5 k-mesh, further k-points of its own for the field's response): 33 s on 4 vCPUs (Intel Xeon)."]}}